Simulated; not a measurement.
{"formula": "InCl", "space_group": "Cmcm", "property": "one free layer's structure and bands, and the energy to peel it off the crystal", "method": {"name": "r²SCAN+rVV10, with HSE06 for the gap that is marked so", "program": "dft", "known_error": "In our tests its exfoliation energies lay within the wide scatter of measurements for three crystals and 35% under the one measurement for a fourth, the gaps of 11 monolayers were on average a fifth narrower than tunnelling spectra give on a substrate (which itself narrows them), and the ionisation energies of three dichalcogenides were within 0.15 eV of the usual values on a substrate, so that with the narrow gaps their affinities came out 0.4 to 0.6 eV too large, while wide-gap BN's ionisation energy was 1.5 eV too small. Those tests were all without HSE06."}, "notes": ["The layer's values leave out spin–orbit coupling.", "The layer was relaxed with about 14 Å of vacuum between its images, keeping its symmetry, and wasn't tested for distortions or unstable vibrations. Its cell is converged to about 0.3% by its stress, with any steps made between relaxations in fixed cells.", "The space group and the ground state are the bulk crystal's, as are the sizes of the errors in the later notes, though their warnings about the method hold for the layer too.", "The remaining notes are on the crystal's structure and ground state.", "The gap of a halide in r²SCAN+rVV10 is typically 25 to 35% too narrow, by our tests."], "caution": "Some of these results are doubtful; see the notes after them.", "structure": {"free_layer": {"layer_group_in_its_standard_setting": "p4/nmm", "cell": {"a": 4.256, "b": 4.256, "gamma": 90.0}, "columns": ["element", "x", "y", "height_Å"], "atoms": [["In", 0.5, 0.5, -1.785], ["In", 0.0, 0.0, 1.785], ["Cl", 0.0, 0.0, -1.008], ["Cl", 0.5, 0.5, 1.008]], "relaxed_in": "r²SCAN+rVV10"}, "bulk_crystal": {"cell": {"a": 4.187, "b": 12.122, "c": 4.434}, "sites": [["In", "4c", 0, 0.1075, 0.25], ["Cl", "4c", 0, 0.3395, 0.25]], "relaxed_in": "r²SCAN+rVV10", "starting_structure": "a calculated one from the Materials Project"}}, "values": {"exfoliation_energy_meV_per_Å2": 20.6, "exfoliation_energy_meV_per_atom": 96, "layer_band_gap_eV": 3.23, "layer_gap_is_direct": true, "layer_valence_top_at": "a point 0.9 of the way from Γ to X", "layer_conduction_bottom_at": "a point 0.9 of the way from Γ to X", "layer_band_gap_hse06_eV": 3.63, "layer_ionisation_energy_eV": 5.63, "layer_electron_affinity_eV": 2.39, "layer_magnetic_order": "none", "layer_thickness_between_outermost_nuclei_Å": 3.57, "layer_strain_when_freed_percent": {"least": -3.8, "greatest": 1.4}, "layer_spacing_in_the_crystal_Å": 6.06, "shortest_contact_between_layers_Å": 3.42}, "ground_state": {"method": "r²SCAN+rVV10", "program": "dft", "energy_above_hull_meV_per_atom": 7, "magnetic_order": "none"}, "notes_on_the_results": {"notes": ["Where the edges lie is less sure than the gap, since other valleys may come close.", "In HSE06, by the DFT code, at the same positions and without spin–orbit coupling, the layer's gap is 3.63 eV, direct or nearly so. The crystal's gap in HSE06 is 1.44 eV.", "The shortest contact between the crystal's layers is In–In, which may be partly a chemical bond, unlike those in the van der Waals crystals of our tests."]}, "run_times": {"this_property": ["r²SCAN+rVV10 single point, 9 runs (4 atoms): from 5 s (150 k-points) to 8 s (36 k-points, cell with vacuum) on 4 vCPUs (AMD EPYC), summing to 57 s.", "r²SCAN+rVV10 relaxation in a fixed cell, 7 runs (4 atoms, 30 k-points, cell with vacuum): from 7 s to 10 s (both of those: 3 steps) on 4 vCPUs (AMD EPYC), summing to 59 s.", "r²SCAN+rVV10 single point with band energies, 3 runs (4 atoms, 36 k-points, cell with vacuum): from 7 s (bands at 14 k-points) to 12 s (bands at 42 k-points) on 4 vCPUs (AMD EPYC), summing to 29 s.", "HSE06 single point with band energies, 2 runs (4 atoms, bands at 3 k-points): 6 s (18 k-points) and 11 s (144 k-points) on 16 vCPUs (AMD EPYC).", "Together these used 14 vCPU-minutes."]}}